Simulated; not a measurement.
{"property": "migration barrier of a dopant or an impurity", "host": "CoSi2", "host_structure": "fluorite-type", "guest": "Ag", "defect": "Ag on a site of Co, paired with a vacancy of Co", "definition": "The highest point of the lowest path that was found on which the guest can travel without end in at least one direction, counted from the defect's lowest form (a form is a relaxed local minimum). As for diffusion in equilibrium, the path needn't pass through that form, though a guest that starts there has to get out of it first. Only paths on which the vacancy stays within 5.2 Å of the guest's site count, so the path has any way that the vacancy needs round the guest as well as their exchange. At most one host atom may be on a site of another element, and it has to stay near the guest. It leaves out the energy to form the vacancy.", "method": "Plane-wave PAW DFT in our DFT code, on the host's r²SCAN lattice, with the supercell fixed and all atoms free. Forms were relaxed from many starts and joined by climbing-image elastic bands, in r²SCAN at 420 eV, in 96 sites with 2×2×2 k-points. In all it took 38 relaxations and 47 bands in r²SCAN. r²SCAN's barrier is from single points on the deciding structures, at 520 eV with 5×5×5 k-points. It has no spin polarisation. There is no zero-point, thermal, spin–orbit or added dispersion term.", "known_errors": "r²SCAN missed 10 measured activation energies of solutes in Cu and Al by 0.23 eV on average (at worst 0.56 too low). No other host was checked. The search can miss a lower form or path. A second one, with other random starts and twice the effort, moved 3 of 97 barriers by over 0.1 eV. VASP, on the same structures, came within 0.02 eV of 18 r²SCAN barriers of closed-shell defects in hosts with a gap, on average, and 0.11 at worst.", "migration_barrier_eV": {"r2SCAN": 2.44}, "r2SCAN_barrier_is_for_travel": "in all three dimensions", "highest_hop_in_which_the_guest_moves": {"top_over_the_lowest_form_eV": {"r2SCAN": 2.15}, "top_over_its_own_lower_end_in_r2SCAN_as_relaxed_eV": 2.07}, "directions": {"about": "These are r²SCAN's as relaxed, and those by extent count from form A. Directions and planes are in the conventional cell, and stand for their equivalents, which together may span more dimensions than one path does. All but the lowest had a lighter search, and so are upper bounds.", "r2SCAN_barriers_by_extent_of_travel_eV": {"in all three dimensions": 2.36}}, "path": {"about": "Structures and energies here are r²SCAN's as relaxed, before the final single points, and energies count from form A. A letter stands for all of a form's copies by symmetry, and a hop may be taken either way. Up to five of the lowest forms are listed, with those on the path. Other atoms than those named may lie well off their sites.", "forms": {"A": {"r2SCAN_energy_eV": 0.0, "is": "Ag on a site of Co, with a site of Co empty 3.8 Å from its own. Nearest to the guest are 8 Si at 2.50 to 2.52 Å."}, "B": {"r2SCAN_energy_eV": 0.18, "is": "Ag 0.5 Å from a site of Si, with a site of Co empty 2.3 Å from its own, and a host atom on another element's site. Nearest to the guest are 4 Si at 2.50 to 2.52 Å, 2 Co at 2.58 Å and 3 Si at 2.96 to 3.08 Å."}, "C": {"r2SCAN_energy_eV": 1.25, "is": "Ag on a site of Co, with a site of Co empty 3.8 Å from its own. Nearest to the guest are 8 Si at 2.48 to 2.57 Å and 1 Co at 2.63 Å."}, "D": {"r2SCAN_energy_eV": 1.29, "is": "Ag on a site of Si, with a site of Co empty 2.3 Å from its own, and a host atom on another element's site. Nearest to the guest are 4 Si at 2.37 to 2.61 Å, 2 Co at 2.49 to 2.57 Å and 3 Si at 2.84 to 2.89 Å."}, "E": {"r2SCAN_energy_eV": 1.47, "is": "Ag on a site of Co, with a site of Co empty 3.8 Å from its own. Nearest to the guest are 8 Si at 2.47 to 2.59 Å and 1 Co at 2.59 Å."}}, "hops": [{"hop": 1, "between": ["C", "A"], "largest_moves": "Co by 2.5 Å", "r2SCAN_energies_along_it_eV": [1.25, 1.48, 2.05, 2.36, 1.95, 0.75, 0.18, 0.0], "is_the_highest": true}, {"hop": 2, "between": ["C", "D"], "largest_moves": "Ag by 2.2 Å and Si by 2.1 Å", "r2SCAN_energies_along_it_eV": [1.25, 1.41, 1.61, 1.61, 1.61, 1.75, 1.65, 1.38, 1.29]}, {"hop": 3, "between": ["A", "A"], "largest_moves": "Ag by 3.6 Å", "r2SCAN_energies_along_it_eV": [0.0, 0.52, 1.74, 2.07, 2.02, 2.03, 1.56, 0.52, 0.0]}], "a_sequence_of_hops_that_repeats": [1, 2, 2, 1, 3], "at_the_highest_saddle": "Nearest to the guest are 8 Si at 2.46 to 2.58 Å and 1 Co at 2.75 Å."}, "r2SCAN_as_relaxed_by_sites_in_the_supercell_eV": {"96": 2.36}, "structures": {"about": "The cells are the host's r²SCAN ones. The atoms are those within 4.5 Å of the guest, in Å from it, as r²SCAN relaxed them. The saddle needn't lie beside the lowest form.", "space_group": "Fm-3m (225)", "conventional_cell_ang": [[5.315, 0.0, 0.0], [0.0, 5.315, 0.0], [0.0, 0.0, 5.315]], "supercell_ang": [[0.0, -10.63, 0.0], [-10.63, 0.0, 0.0], [0.0, 0.0, -10.63]], "lowest_form": ["Ag 0.00 0.00 0.00", "Si -1.51 1.51 -1.31", "Si 1.50 1.40 1.44", "Si 1.50 1.40 -1.44", "Si -1.40 -1.50 1.44", "Si -1.40 -1.50 -1.44", "Si -1.51 1.51 1.31", "Si 1.47 -1.47 1.43", "Si 1.47 -1.47 -1.43", "Co 0.00 2.62 2.61", "Co 0.00 2.62 -2.62", "Co -2.62 0.00 2.62", "Co -2.62 -0.01 -2.62", "Co 2.72 2.63 0.00", "Co -2.63 -2.72 0.00", "Co 0.04 -2.71 2.67", "Co 2.71 -0.04 2.67", "Co 0.04 -2.71 -2.67", "Co 2.71 -0.04 -2.67", "Co 2.71 -2.71 0.00", "Si -1.29 1.29 3.99", "Si -1.29 1.29 -3.99", "Si -3.99 1.30 -1.35", "Si -1.30 3.99 -1.35", "Si -3.99 1.30 1.35", "Si -1.30 3.99 1.35", "Si 1.38 3.97 -1.33", "Si -3.97 -1.38 -1.33", "Si -3.97 -1.38 1.33", "Si 1.38 3.97 1.33", "Si 1.35 1.30 4.00", "Si -1.30 -1.35 4.00", "Si 1.35 1.30 -4.00", "Si -1.30 -1.35 -4.00", "Si 4.03 1.29 -1.34", "Si 4.03 1.29 1.34", "Si -1.29 -4.03 1.34", "Si -1.29 -4.03 -1.34", "Si 1.37 -1.37 4.01", "Si 1.37 -1.37 -4.01", "Si 4.05 -1.36 1.32", "Si 1.36 -4.05 1.32", "Si 4.05 -1.36 -1.32", "Si 1.36 -4.05 -1.32"], "highest_saddle": ["Ag 0.00 0.00 0.00", "Si -1.27 -1.39 1.58", "Si -1.11 1.65 -1.45", "Si -1.27 1.48 1.57", "Si -0.92 -1.68 -1.64", "Si 1.56 -1.37 1.48", "Si 1.51 -1.47 -1.44", "Si 1.57 1.49 -1.37", "Si 1.56 1.45 1.45", "Co -2.46 -0.03 -1.24", "Co -2.43 -2.48 -0.03", "Co -2.49 2.60 0.03", "Co -2.51 0.04 2.79", "Co 2.77 0.02 -2.59", "Co 0.15 -2.63 2.75", "Co 2.79 -2.60 0.03", "Co 0.16 2.71 2.74", "Co 0.20 2.78 -2.68", "Co 2.83 0.05 2.70", "Co 2.83 2.70 0.05", "Si -3.83 -1.29 1.43", "Si -1.17 -1.30 -3.92", "Si -1.18 -3.94 1.38", "Si -3.85 1.37 1.45", "Si -1.18 -4.01 -1.27", "Si -1.13 1.45 -3.96", "Si -1.17 4.06 -1.28", "Si -1.17 4.03 1.38", "Si 1.49 -3.98 -1.27", "Si -1.17 -1.30 4.09", "Si 1.48 -3.96 1.40", "Si 1.53 -1.31 -3.97", "Si -3.99 1.54 -1.29", "Si -1.15 1.38 4.09", "Si 1.52 1.41 -3.96", "Si -4.04 -1.50 -1.28", "Si 1.48 -1.26 4.05"]}, "warnings_in_any_run_including_those_set_aside": {"cutoff_below_recommended": "The cutoff of 420 eV is below the recommended 500 eV.", "neb_end_point": "The last end point is at least 1.241 eV higher than another geometry on the same side of the energy maximum, so the barrier from this end point is underestimated."}, "run_times": ["a stretch of the search, which is many r²SCAN relaxations and elastic bands, in our DFT code, 4 runs (95 atoms): 476 to 6,432 s each on 16 vCPUs (AMD EPYC).", "r²SCAN single point, at the higher cutoff and on the finer mesh, in our DFT code, 4 runs (95 atoms): 386 to 461 s each on 16 vCPUs (AMD EPYC)."]}